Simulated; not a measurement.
{"formula": "NdTiGe", "space_group": "P4/nmm", "property": "magnetic moments under pressure", "method": {"name": "r²SCAN, from cells of slightly less and more volume with the shape and atoms relaxed, at 0 K", "program": "our DFT code", "known_error": "In our tests of r²SCAN on three strongly magnetic metals, the net moment's fall with pressure was within 12% of the measured one in two of them, but three times too small in YFe₂, and in 29 crystals whose d ln m/d ln V was 1 or more, another meta-GGA found no magnetic order in half, and typically differed by a factor of two in the rest; none of those tests used our PAW files with 4f in the core."}, "notes": ["Those differ slightly, which adds to the error of any difference between the runs, and can by itself fail a check.", "The remaining notes are on the crystal's structure and ground state.", "A real form can lie above another if it is made at high pressure or temperature. DFT can also misrank two forms, as r²SCAN puts rutile above anatase, and hcp Co above bcc.", "Nd is calculated as trivalent, with its 4f electrons held in the core, so their moment and levels are left out. Its PAW file is pslibrary's, regenerated with an added f projector that was set by agreement with VASP.", "A non-collinear magnetic order, of which none was calculated, may be lower.", "r²SCAN can give a metal moments that are too large, or that the real one lacks, and can choose the wrong order."], "caution": "The crystal's structure or ground state is in some doubt; see the notes after the results.", "structure": {"origin_choice": 2, "cell": {"a": 4.113, "c": 8.051}, "sites": [["Nd", "2c", 0.25, 0.25, 0.3506], ["Ti", "2a", 0.75, 0.25, 0], ["Ge", "2c", 0.25, 0.25, 0.7773]], "relaxed_in": "r²SCAN", "starting_structure": "a measured one from the Crystallography Open Database"}, "values": {"log_moment_slope_with_log_volume": 0.01, "hydrostatic_bulk_modulus_GPa": 78.3}, "ground_state": {"method": "r²SCAN", "program": "our DFT code", "energy_above_hull_meV_per_atom": 8, "magnetic_order_without_4f_moments": "ferromagnetic", "kind_of_order_is_decided_in_this_method": false}, "notes_on_the_results": {"notes": ["With 2% less and more volume (steps of 0.02 in ln V), and the shape and atoms relaxed, in the same magnetic order, the pressure changes by +1.62 and −1.51 GPa, which is a bulk modulus of 78.3 GPa. Each 1% of volume changes a by 0.29% and c by 0.43%.", "The integral of the spin density's size, which is 0.60 μB per atom, changes by −0.06% when squeezed and by −0.03% when stretched, so d ln m/d ln V is 0.01. The net moment changes by +0.006 and −0.007 μB per formula unit.", "The remaining notes are on the crystal's structure and ground state.", "The crystal lies 8 meV per atom above another structure of this formula, one built by analogy in space group I4/mmm.", "The magnetic order is undecided, since the lowest states are too close to rank with confidence."]}, "run_times": {"this_property": ["Our DFT code, r²SCAN relaxation in a fixed cell (6 atoms, 648 k-points, spin-polarised, 3 steps): 41 s on 16 vCPUs (AMD EPYC).", "Our DFT code, r²SCAN relaxation in a fixed cell, 4 runs (6 atoms, 648 k-points, spin-polarised): from 20 s (1 step) to 35 s (4 steps) on 16 vCPUs (AMD EPYC), summing to 1.8 min.", "Together these used 39 vCPU-minutes."]}}